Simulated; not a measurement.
{"formula": "SrCr2F6", "space_group": "C2/m", "property": "lattice thermal conductivity", "of": {"temperature_K": 600}, "method": {"name": "the phonons' Boltzmann equation with three-phonon, four-phonon and isotope scattering but none by spins, and wave-like tunnelling between branches, on forces from r²SCAN+U", "program": "The DFT code, phono3py 4.13 and FourPhonon 1.3, with our own scripts for the force constants", "known_error": "In our tests near 300 K, some in PBEsol, crystals that were too anharmonic for this method or had imaginary modes came out at 0.3 to 4 times the measured value."}, "notes": ["The crystal is taken as perfectly ordered, and any mixing of its elements on one kind of site, as in a solid solution, would usually lower the conductivity, and greatly if their masses differ widely.", "The forces are those of the antiferromagnetic state that was calculated, at 0 K. Heat that the spins carry is left out, and so is their scattering of phonons. That scattering would lower the lattice's part, above all where the spins are disordered. In our test at 300 K, MnF₂, MnO and MnTe, and NiO and Fe₂O₃ with a U, came out at 0.7 to 1.4 times their measured conductivities, but Cr₂O₃ at 3.4 times.", "An element's sites are numbered in the order in which the structure lists them.", "Wavevectors q are in the reciprocal axes of the conventional cell. After ≡ comes the shortest equivalent one.", "The remaining notes are on the crystal's structure and ground state.", "In our tests on five chlorides and bromides, the gap in r²SCAN with a U was up to 1.5 eV too narrow. We have tested no fluoride, whose gap may be several eV too narrow.", "r²SCAN+U can choose the wrong magnetic order, or give one to a crystal that really has none."], "caution": "Some of these results are doubtful; see the notes after them.", "values": {"conductivity_W_per_m_K": null}, "structure": {"cell": {"a": 5.936, "b": 9.096, "c": 5.14, "beta": 94.42}, "sites": [["Sr", "2a", 0, 0, 0], ["Cr", "4h", 0, 0.3325, 0.5], ["F", "4i", 0.3561, 0, 0.2876], ["F", "8j", 0.1556, 0.1824, 0.7218]], "relaxed_in": "r²SCAN+U (U = 1 eV on Cr)", "starting_structure": "a calculated one from the Alexandria database"}, "ground_state": {"method": "r²SCAN+U", "program": "dft", "energy_above_hull_meV_per_atom": 71, "magnetic_order": "antiferromagnetic"}, "notes_on_the_results": {"notes": ["The conductivity isn't settled, since in displacements as large as thermal motion's at 600 K the cubic forces are 32.6% of the harmonic ones, and we trust force constants of the lattice at rest only up to 30%. The fitted force constants give no imaginary phonon.", "Its phonons' widths are on average 15.7% of their frequencies, counting none as over 100%, where we trust this perturbation theory only up to 8%. Without four-phonon scattering, whose calculated rates are unsure once they are so high, the mean width would be 9.8%. The solution itself came to 1.07 W/(m K), as a mean over directions. That and the figures below may be far off, and count as no values. In our tests, crystals that were too anharmonic mostly came out at 0.4 to 0.9 times their measured conductivities, but CuI at 4 times. The force constants were fitted to the forces in 78 randomly displaced supercells, with Born charges found by perturbation theory with PBEsol+U, on the crystal as relaxed in that, with a U of 2.8 eV on Cr.", "By direction, the solution came to 0.83 W/(m K) along a, 1.33 along b and 1.00 along c, and its principal values are 0.65, 1.22 and 1.33. The lowest lies 34° from a.", "The heat capacity is 2.60 MJ/(m³ K). In displacements as large as classical thermal motion's, the cubic forces are 33% of the harmonic ones. The strongest bonds set that figure, which says little of a loosely held atom. Over all the modes, most of which carry little heat, the phonons' widths are on average 15.7% of their frequencies, and would be 9.8% without four-phonon scattering. Four-phonon collisions make 29% of the scattering of those that carry the heat.", "Half of the heat is carried by phonons below 49 cm⁻¹, and nine tenths below 264, in a spectrum that reaches 555. Half is carried by free paths of over 1.6 nm, in modes that hold 2.0% of the heat capacity. Half is carried by phonons that are faster than 2.3 km/s, and half by those that live longer than 0.74 ps. These medians follow whichever modes still carry the heat, so more scattering can raise them. Those figures are of the mean over directions. In the worst one, half of the heat is carried by modes that hold 0.42% of the heat capacity, and the carriers' velocities have a median component that way of 1.7 km/s, and their lifetimes a median of 1.7 ps. In the best, those are 1.9%, 1.7 km/s and 0.48 ps.", "By frequency, in steps of 50 cm⁻¹ from zero, the shares of the heat are 51, 23, 9, 4, 3, 3, 0, 2, 1 and 2%, with 3% above 500. By branch, counted from the lowest at each wavevector, the first 6 carry 23, 26, 15, 5, 4 and 3%, and the other 21 together 23%.", "These are the 8 modes with the largest shares of the heat on this mesh of 990 wavevectors, each with its number of equivalent wavevectors, its frequency, speed and lifetime, and their joint share: branch 3 at q = (1/9, 0, 0), ×2, 29 cm⁻¹, 4.7 km/s, 5.7 ps, 2.5%; branch 2 at q = (0, 1/5, 1/11), ×4, 22 cm⁻¹, 3.0 km/s, 6.3 ps, 2.2%; branch 3 at q = (0, 0, 1/11), ×2, 24 cm⁻¹, 4.1 km/s, 6.2 ps, 1.9%; branch 2 at q = (1/9, 0, 0), ×2, 17 cm⁻¹, 2.9 km/s, 11 ps, 1.9%; branch 1 at q = (0, 0, 1/11), ×2, 16 cm⁻¹, 2.9 km/s, 11 ps, 1.6%; branch 2 at q = (0, 0, 1/11), ×2, 18 cm⁻¹, 3.0 km/s, 8.5 ps, 1.4%; branch 1 at q = (1/9, 1/5, 1/11), ×4, 22 cm⁻¹, 2.8 km/s, 5.1 ps, 1.3%; branch 2 at q = (1/9, 0, −1/11), ×2, 20 cm⁻¹, 2.9 km/s, 8.0 ps, 1.1%. The modes nearest Γ also stand for the longer waves that the mesh misses, so their shares, and those of the lowest frequencies, depend on the mesh. The four-phonon rates are sampled at random, so the lifetime and share of a mode that is scattered mostly that way can be far off.", "It would be 24% higher without four-phonon scattering, the same with one isotope of each element, and 1% lower by relaxation times, which treat every collision as resisting the flow. Tunnelling between modes gives 49% of it, or 0.52 W/(m K), which is left out of the shares of the heat above. Our own correction for the longest sound waves, which phono3py's mesh samples poorly, gives 5% of the conductivity. In grains of 100 nm, whose walls scatter every phonon, it is 1.03 W/(m K), or 96% as much. That includes 0.52 W/(m K) of tunnelling, which was calculated again with the walls' scattering added to the modes' widths. Of the heat in those grains, tunnelling aside, half is carried below 54 cm⁻¹ and nine tenths below 279, and the lowest three branches carry 62%. With tunnelling, the conductivity within such a grain is 0.79 W/(m K) along a, 1.31 along b and 0.96 along c. Tunnelling isn't calculated again for the mean values without four-phonon scattering and with one isotope of each element, but is held at 0.52 W/(m K).", "By the fitted force constants, the lowest optical mode at Γ is 79 cm⁻¹, with 67% of its kinetic energy on F (55% on F2 and 12% on F1) and 32% on Sr; and the lowest mode of the waves that double the cell, at the zone-boundary point q = (1, 0, 0) ≡ (0, 1, 0), is 16 cm⁻¹, with 81% of its kinetic energy on F (76% on F2) and 19% on Cr. Under 40 cm⁻¹ the fit can be off by tens of cm⁻¹, and can hide a weak instability. A mode can be low because its atoms are heavy, so these shares needn't show which atom is held most loosely.", "At 600 K its phonons are strongly damped. Heat then also shifts their frequencies, which is left out, and can change the value by a third or more.", "In its harmonic spectrum, by frozen waves, a mode at Γ or on the zone's boundary is too soft, beside the calculation's noise, to be sure of its frequency or that it's real.", "The remaining notes are on the crystal's structure and ground state.", "The lowest calculated mixture of competing phases rests on the fitted energy of Cr, with which that metal's compounds are usually off by 0.1 eV for each of its atoms, and seldom by over 0.3. Alloys and other metal-rich compounds of Cr are left out in r²SCAN+U, and one of them might lower the mixture."]}, "run_times": {"this_property": ["Drawing of randomly displaced supercells: 2 s on 4 vCPUs (AMD EPYC).", "r²SCAN+U single point, 82 runs (spin-polarised): from 13 s (54 atoms, 4 k-points) to 67 s (90 atoms, 4 k-points) on 16 vCPUs, summing to 38 min.", "PBEsol+U single point, 4 runs (18 atoms, spin-polarised): from 5 s (24 k-points, light settings) to 14 s (36 k-points) on 4 vCPUs (Intel Xeon), summing to 35 s.", "PBEsol+U single point (18 atoms, 144 k-points, spin-polarised): 11 s on 16 vCPUs (AMD EPYC).", "PBEsol+U search for the lowest filling of the orbitals, 2 runs (18 atoms, 12 k-points, spin-polarised, light settings): 4 to 15 s each on 4 vCPUs (Intel Xeon).", "PBEsol+U relaxation (18 atoms, 36 k-points, spin-polarised, 6 steps): 9 s on 16 vCPUs (AMD EPYC).", "PBEsol+U single point with band energies, 2 runs (18 atoms, 144 k-points, spin-polarised): 21 s (bands at 99 k-points) and 37 s (bands at 45 k-points) on 16 vCPUs.", "PBEsol+U DFPT permittivity and Born charges with their ground state (18 atoms, 60 k-points, further k-points of its own for the field's response, spin-polarised): 42 s on 16 vCPUs (Intel Xeon).", "phono3py and FourPhonon, phonon Boltzmann transport with three-phonon scattering and randomly sampled four-phonon processes, after a fit of force constants to given forces (9 atoms, 990 three-phonon q-points): 6.9 min on 16 vCPUs (Intel Xeon).", "Together these used 12 vCPU-hours."]}}